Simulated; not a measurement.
{"formula": "MnSb2S4", "space_group": "Pnma", "property": "magnetic ground state among collinear orders", "method": {"name": "r²SCAN", "program": "dft", "known_error": "On insulators without a U in our tests, it told rightly whether a magnet has a net moment or is an antiferromagnet in 124 of 135, missed measured ordered moments by 0.4 μB on average, and gave an order to 9 of 22 that really have none. Its competing phases and elements may have used one too. Put on one zero, their energies agreed within 0.13 meV per atom in nine of ten, but about one magnetic run in fifty ended in another state."}, "notes": ["The moments are spins alone, and a site's is that within a sphere whose radius is about 0.4 of its atom's shortest bond.", "The values with spin–orbit coupling rest on a further run, with no atom moved and the spins started along c. All the others leave it out.", "A real form can lie above another if it is made at high pressure or temperature. DFT can also misrank two forms, as r²SCAN puts rutile above anatase, and hcp Co above bcc."], "caution": "Some of these results are doubtful; see the notes after them.", "structure": {"cell": {"a": 11.601, "b": 3.811, "c": 14.648}, "sites": [["Mn", "4c", 0.1838, 0.25, 0.1644], ["Sb", "4c", 0.0412, 0.25, 0.6183], ["Sb", "4c", 0.3583, 0.25, 0.4433], ["S", "4c", 0.0744, 0.25, 0.3149], ["S", "4c", 0.1964, 0.25, 0.7284], ["S", "4c", 0.2735, 0.25, 0.007], ["S", "4c", 0.4547, 0.25, 0.5948]], "relaxed_in": "r²SCAN", "starting_structure": "a measured one from the Crystallography Open Database"}, "values": {"magnetic_order": "antiferromagnetic", "kind_of_order_is_decided_in_this_method": true, "net_moment_μB_per_formula_unit": 0.0, "site_moments_μB": {"Mn": [4.29, -4.29]}, "with_spin_orbit": {"sizes_of_spin_moments_μB": {"Mn": 4.28}}, "without_it_on_the_same_k_points": {"sizes_of_spin_moments_μB": {"Mn": 4.29}}, "list_of_orders": [{"order": "the ground state's order (spins opposed in all of the Mn–Mn pairs at 3.81 Å, half at 6.34 Å and half at 6.67 Å)", "energy_meV_per_magnetic_atom": -15.0}, {"order": "spins opposed in all of the Mn–Mn pairs at 3.81 Å, all at 6.34 Å and half at 6.67 Å", "energy_meV_per_magnetic_atom": -15.0}, {"order": "spins opposed in all of the Mn–Mn pairs at 3.81 Å, none at 6.34 Å and half at 6.67 Å", "energy_meV_per_magnetic_atom": -14.9}, {"order": "spins opposed in none of the Mn–Mn pairs at 3.81 Å, none at 6.34 Å and all at 6.67 Å", "energy_meV_per_magnetic_atom": -12.5}, {"order": "parallel spins", "energy_meV_per_magnetic_atom": 0}]}, "ground_state": {"method": "r²SCAN", "program": "dft", "energy_above_hull_meV_per_atom": 12}, "notes_on_the_results": {"notes": ["By their coarse meshes of k-points, the list's energies can be several meV off.", "Another structure of this formula, one from the Materials Project in space group C2/m, lies 9 meV per atom below the crystal.", "Spins are opposed in all of the Mn–Mn pairs at 3.81 Å.", "This is the lowest state found from ten collinear starts. The list's distances and energies, per Mn, are from rougher runs with fewer k-points, on the structure relaxed from parallel spins. With the two compared states relaxed and with the full k-points, this state lies 16.5 meV per Mn below parallel spins. The list leaves out further states, from −10.9 up.", "By our own fit to the orders' energies, the couplings compete. So a non-collinear order, which this search leaves out, may be lower.", "Without a U, the gap in r²SCAN of a compound with moments on an open d shell can be several times too narrow."]}}